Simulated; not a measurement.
{"formula": "MgTiIn2", "space_group": "P4/mmm", "property": "relaxed structure and formation energy", "method": {"name": "r²SCAN", "program": "dft", "known_error": "On alloys and other crystals with few anions or none in our tests, it missed measured formation enthalpies by 0.05 eV per atom and volumes by 1.5% on average. Its competing phases and elements may have used one too. Put on one zero, their energies agreed within 0.13 meV per atom in nine of ten, but about one magnetic run in fifty ended in another state."}, "notes": ["A learned potential took the relaxation's first steps, and DFT finished it. No distortion of lower symmetry was looked for, except any that an order of spins or orbitals brings, so the crystal may be unstable against one.", "The hull is built from a list of measured and predicted phases of these elements, in the same method. Most of those were relaxed by a learned potential and then loosely by DFT, which in a few left the potential's cell as it was.", "In our tests the cohesive energies of 22 transition metals missed by 0.4 eV per atom on average, and a compound carries its elements' errors in proportion.", "The states at the Fermi level are averaged over about 0.1 eV.", "The formation energy is relative to hcp Mg, ω-Ti (lower in r²SCAN than its usual form) and tetragonal In.", "Our list of phases has no other structure of this formula, so none was compared.", "r²SCAN can give a metal moments that are too large, or that the real one lacks, and can choose the wrong order."], "values": {"formation_energy_eV_per_atom": -0.215, "energy_above_hull_meV_per_atom": 0, "cohesive_energy_eV_per_atom": 3.01, "band_gap_eV": 0.0, "states_at_fermi_level_per_eV_per_atom": 0.22, "unenhanced_sommerfeld_coefficient_mJ_per_K2_per_mol_of_atoms": 0.53, "density_g_per_cm3": 6.18, "volume_Å3_per_atom": 20.29, "magnetic_order": "antiferromagnetic", "kind_of_order_is_decided_in_this_method": true, "net_moment_μB_per_formula_unit": 0.0, "dimensions_of_bonding": 3, "is_polar": false, "nearest_neighbours_Å": {"Mg–In": 3.04, "Ti–In": 3.04}, "neighbours": {"Mg": "8 In at 3.04 Å and 4 Ti at 3.11 Å [cuboctahedron]", "Ti": "8 In at 3.04 Å and 4 Mg at 3.11 Å [cuboctahedron]", "In": "4 Mg at 3.04 Å, 4 Ti at 3.04 Å and 4 In at 3.11 Å [cuboctahedron]"}, "lowest_mixture_of_other_formulas": [{"formula": "Mg2In", "space_group": "P-62m", "share_of_atoms": 0.375, "formation_energy_eV_per_atom": -0.13, "structure_is_from": "the Materials Project"}, {"formula": "TiIn", "space_group": "P4/mmm", "share_of_atoms": 0.333, "formation_energy_eV_per_atom": -0.263, "structure_is_from": "the Materials Project"}, {"formula": "Ti2In5", "space_group": "P4/mbm", "share_of_atoms": 0.292, "formation_energy_eV_per_atom": -0.251, "structure_is_from": "the Materials Project"}], "energy_above_that_mixture_meV_per_atom": -5}, "structure": {"cell": {"a": 4.393, "c": 4.206}, "sites": [["Mg", "1a", 0, 0, 0], ["Ti", "1c", 0.5, 0.5, 0], ["In", "2e", 0, 0.5, 0.5]], "relaxed_in": "r²SCAN", "before_relaxation": {"source": "a calculated one from the Alexandria database", "space_group": "P4/mmm", "cell": {"a": 4.401, "c": 4.201}, "sites": [["Mg", "1a", 0, 0, 0], ["Ti", "1c", 0.5, 0.5, 0], ["In", "2e", 0, 0.5, 0.5]]}}, "notes_on_the_results": {"notes": ["The relaxed crystal is itself among the listed phases, one from Alexandria.", "Its electrons could fill whole bands, but these overlap the next by at least 1.12 eV."]}, "run_times": {"relaxation_and_ground_state": ["The learned potential PET-MAD, first guess at the structure, which DFT may not use (4 atoms): 11 s on 4 vCPUs (Intel Xeon).", "r²SCAN single point, 10 runs: from 4 s (4 atoms, 384 k-points, light settings) to 21 s (8 atoms, 512 k-points, spin-polarised) on 4 vCPUs (AMD EPYC), summing to 91 s.", "r²SCAN relaxation, 2 runs (4 atoms, 432 k-points, spin-polarised): 12 s (4 steps) and 12 s (5 steps) on 4 vCPUs (AMD EPYC).", "r²SCAN relaxation, 3 runs (spin-polarised, 5 steps): from 8 s (8 atoms, 216 k-points) to 18 s (4 atoms, 2,560 k-points) on 16 vCPUs (AMD EPYC), summing to 42 s.", "r²SCAN single point with band energies (8 atoms, 512 k-points, bands at 153 k-points, spin-polarised): 13 s on 16 vCPUs (AMD EPYC).", "Together these used 23 vCPU-minutes."]}}